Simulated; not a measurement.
{"formula": "Ba2CaCuGa2F14", "space_group": "C2/c", "property": "relaxed structure and formation energy", "method": {"name": "r²SCAN", "program": "dft", "known_error": "On oxides and halides in our tests, it missed measured formation enthalpies by 0.07 eV per atom and volumes by 1% on average. Its competing phases and elements may have used any of our builds. Put on one zero, their energies agreed within 0.13 meV per atom in nine of ten, but about one magnetic run in fifty ended in another state."}, "notes": ["A learned potential took the relaxation's first steps, and DFT finished it. No distortion of lower symmetry was looked for, except any that an order of spins or orbitals brings, so the crystal may be unstable against one.", "The hull is built from a list of measured and predicted phases of these elements, in the same method. Most of those were relaxed by a learned potential and then loosely by DFT, which in a few left the potential's cell as it was.", "In our tests the cohesive energies of 22 transition metals missed by 0.4 eV per atom on average, and a compound carries its elements' errors in proportion.", "A label such as F1 counts that element's sites, in the structure's order.", "Our list of phases has no other structure of this formula, so none was compared.", "The relaxed crystal is itself among the listed phases, one from the Materials Project.", "r²SCAN can choose the wrong magnetic order, or give one to a crystal that really has none."], "caution": "Some of these results are doubtful; see the notes after them.", "structure": {"cell": {"a": 13.759, "b": 5.327, "c": 14.685, "beta": 91.78}, "sites": [["Ba", "8f", 0.1908, 0.4356, 0.1206], ["Ca", "4e", 0, 0.9189, 0.25], ["Cu", "4a", 0, 0, 0], ["Ga", "8f", 0.1203, 0.4767, 0.3758], ["F", "8f", 0.0073, 0.4335, 0.6548], ["F", "8f", 0.0552, 0.059, 0.1158], ["F", "8f", 0.0846, 0.2933, 0.481], ["F", "8f", 0.1221, 0.2043, 0.2945], ["F", "8f", 0.1336, 0.2338, 0.9529], ["F", "8f", 0.1583, 0.3042, 0.7778], ["F", "8f", 0.2492, 0.0822, 0.5933]], "relaxed_in": "r²SCAN", "before_relaxation": {"source": "a calculated one from the Materials Project", "space_group": "C2/c", "cell": {"a": 13.78, "b": 5.333, "c": 14.702, "beta": 91.75}, "sites": [["Ba", "8f", 0.1913, 0.4381, 0.1201], ["Ca", "4e", 0, 0.9221, 0.25], ["Cu", "4a", 0, 0, 0], ["Ga", "8f", 0.1196, 0.4797, 0.3759], ["F", "8f", 0.0082, 0.4315, 0.6552], ["F", "8f", 0.0552, 0.0609, 0.1157], ["F", "8f", 0.0843, 0.295, 0.4811], ["F", "8f", 0.1226, 0.207, 0.2941], ["F", "8f", 0.1321, 0.2298, 0.953], ["F", "8f", 0.1582, 0.3001, 0.7779], ["F", "8f", 0.2494, 0.0773, 0.5922]]}}, "values": {"formation_energy_eV_per_atom": -3.394, "energy_above_hull_meV_per_atom": 0, "cohesive_energy_eV_per_atom": 4.8, "band_gap_eV": 1.77, "gap_is_direct": true, "least_direct_gap_eV": 1.77, "density_g_per_cm3": 4.84, "volume_Å3_per_atom": 13.45, "magnetic_order": "ferromagnetic", "kind_of_order_is_decided_in_this_method": false, "net_moment_μB_per_formula_unit": 1.0, "dimensions_of_bonding": 3, "is_polar": false, "nearest_neighbours_Å": {"Ga–F": 1.86, "Cu–F": 1.87, "Ca–F": 2.26, "Ba–F": 2.68}, "neighbours": {"Ba": "11 F at 2.68 to 3.17 Å [1 more F at 3.36 Å]", "Ca": "8 F (2 at 2.26, 4 at 2.34 and 2 at 2.50 Å)", "Cu": "6 F (2 at 1.87, 2 at 1.97 and 2 at 2.34 Å) [CuF₆ octahedron, uneven bonds, angles 83 to 97°]", "Ga": "6 F at 1.86 to 1.94 Å [GaF₆ octahedron, angles 85 to 97°]", "F1": "1 Ga at 1.86 Å, 1 Ca at 2.34 Å and 1 Ba at 2.68 Å", "F2": "1 Cu at 1.87 Å, 1 Ca at 2.26 Å and 1 Ba at 2.74 Å", "F3": "1 Ga at 1.90 Å, 1 Cu at 1.97 Å (Ga–F–Cu 134°) and 1 Ba at 2.87 Å", "F4": "1 Ga at 1.88 Å, 1 Ca at 2.34 Å and 2 Ba at 3.01 and 3.17 Å", "F5": "1 Ga at 1.92 Å, 1 Cu at 2.34 Å (Ga–F–Cu 123°) and 2 Ba at 2.78 and 2.82 Å", "F6": "1 Ga at 1.94 Å, 1 Ca at 2.50 Å and 2 Ba at 2.74 and 2.82 Å", "F7": "1 Ga at 1.87 Å and 2 Ba at 2.72 and 2.90 Å"}, "shortest_distances_of_other_pairs_Å": {"Ca–Ga": 3.39, "Cu–Ga": 3.56, "Ba–Ga": 3.57, "Ca–Cu": 3.7, "Ba–Cu": 3.89}, "lowest_mixture_of_other_formulas": [{"formula": "BaGaF5", "space_group": "P2_12_12_1", "share_of_atoms": 0.7, "formation_energy_eV_per_atom": -3.528, "structure_is_from": "the Materials Project"}, {"formula": "CaCuF4", "space_group": "I4/mcm", "share_of_atoms": 0.3, "formation_energy_eV_per_atom": -3.06, "structure_is_from": "the Materials Project"}], "energy_above_that_mixture_meV_per_atom": -6}, "notes_on_the_results": {"notes": ["The lowest orders that were compared lie within 1 meV per magnetic atom of each other, so in this method the crystal would order only below about 10 K, if at all, unless other pairs of spins couple more strongly.", "Through its 11 F, Ba shares a face with 1 Ga, edges with 3 Ba, 3 Ca, 1 Cu and 3 Ga, and corners with 2 Ba, 2 Cu and 1 Ga. Through its 8 F, Ca shares edges with 6 Ba and 2 Ga, and corners with 2 Cu and 2 Ga. Through its 6 F, Cu shares edges with 2 Ba, and corners with 4 Ba, 2 Ca and 4 Ga. Through its 6 F, Ga shares a face with 1 Ba, edges with 3 Ba and 1 Ca, and corners with 1 Ba, 1 Ca and 2 Cu.", "The formation energy is relative to bcc Ba, fcc Ca, fcc Cu, α-Ga and F₂ molecules.", "The magnetic order is undecided, since the lowest states are too close to rank with confidence.", "The band gap is direct, at the zone-boundary point k = (1, 0, 0). Both edges of the gap belong to the minority spin. Here k is in the reciprocal axes of the conventional cell.", "Without a U, the gap in r²SCAN of a compound with moments on an open d shell can be several times too narrow."]}, "run_times": {"relaxation_and_ground_state": ["The learned potential PET-MAD, first guess at the structure, which DFT may not use (40 atoms): 13 s on 4 vCPUs (Intel Xeon).", "r²SCAN single point, 18 runs: from 11 s (40 atoms, 24 k-points, light settings) to 99 s (80 atoms, 40 k-points, spin-polarised) on 16 vCPUs (AMD EPYC), summing to 10 min.", "r²SCAN relaxation (40 atoms, 24 k-points, spin-polarised, 5 steps): 40 s on 16 vCPUs (AMD EPYC).", "r²SCAN single point with band energies, 2 runs (40 atoms, 80 k-points, spin-polarised): 49 s (bands at 19 k-points) and 80 s (bands at 52 k-points) on 16 vCPUs (AMD EPYC).", "Together these used 3.5 vCPU-hours."]}}